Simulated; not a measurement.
{"formula": "Li2PaUO6", "space_group": "R-3", "property": "effective masses", "method": {"name": "r²SCAN without spin–orbit coupling or phonons, as the bare bands' conductivity masses, averaged over each edge's carriers at 300 K", "program": "The DFT code and BoltzTraP2 26.3.1"}, "notes": ["A carrier's mass is the harmonic mean over directions.", "The distance to the next band is the least at one k-point, among the states within 0.1 eV of the edge.", "A density-of-states mass is that of one band with both spins which would hold as many carriers.", "The moments are held in their order, which a real crystal may have lost at 300 K. Another order, even of nearly the same energy, can halve or double a heavy mass.", "Values are capped at 50 mₑ. A heavier mass is only rough, and the interpolation's noise can make it far too light.", "In reality an actinide's 5f bands are much changed by spin–orbit coupling and by correlation, which are left out, so the figures for any edge that is made of them are only a rough guide.", "Coordinates of k are in the reciprocal axes of the conventional cell.", "The remaining notes are on the crystal's structure and ground state.", "Few compounds of Pa have been made, so a missing competing phase is likelier than usual.", "A partly filled 5f shell has several states in r²SCAN, and a calculation can end in one that is up to 0.1 eV per atom above the lowest, with another gap and another ranking of the magnetic orders.", "The ground state's moments on uranium are the spins alone, without the orbital moments that spin–orbit coupling brings. The real moments on uranium, and their order, may be quite different, or they may vanish.", "r²SCAN puts the filled 5f levels of uranium too high and the empty ones too low, so the real gap may be much wider than r²SCAN's, as it was by 1.5 to 2 eV in our tests of three dioxides.", "With spin–orbit coupling a gap in r²SCAN is usually too narrow, so it needn't be nearer the real one than the gap without.", "r²SCAN can choose the wrong magnetic order, or give one to a crystal that really has none."], "caution": "Some of these results are doubtful; see the notes after them.", "structure": {"cell": {"a": 5.429, "c": 15.277}, "sites": [["Li", "6c", 0, 0, 0.2273], ["Pa", "3a", 0, 0, 0], ["U", "3b", 0, 0, 0.5], ["O", "18f", 0.0045, 0.3554, 0.7533]], "relaxed_in": "r²SCAN", "starting_structure": "a calculated one from the Alexandria database"}, "values": {"electron_mass_mₑ": 6.4, "electron_masses_by_direction_mₑ": {"in the ab plane": 7.2, "along c": 5.2}, "electron_density_of_states_mass_mₑ": 5.3, "effective_density_of_conduction_states_at_300_K_per_cm3": 3.1e+20, "conduction_bottom_at": "Γ", "distance_to_the_next_conduction_band_of_its_spin_eV": 0.01, "distance_to_the_conduction_bottom_of_the_other_spin_eV": 0.1, "hole_mass_mₑ": "over 50", "hole_masses_by_direction_mₑ": {"in the ab plane": "over 50", "along c": "over 50"}, "hole_density_of_states_mass_mₑ": 31, "effective_density_of_valence_states_at_300_K_per_cm3": 4.4e+21, "valence_top_at": "zone-boundary point k = (0, 0, 1.5)", "distance_to_the_next_valence_band_of_its_spin_eV": 1.89, "distance_to_the_valence_top_of_the_other_spin_eV": 1.86}, "ground_state": {"method": "r²SCAN", "program": "dft", "energy_above_hull_meV_per_atom": 22, "magnetic_order": "ferromagnetic", "kind_of_order_is_decided_in_this_method": false}, "notes_on_the_results": {"notes": ["The valence band comes within 0.02 eV of its top at Γ too.", "Holes, whose edge lies at the zone-boundary point k = (0, 0, 1.5): 490 mₑ in the ab plane and 7700 along c, with a harmonic mean of 720. Their band comes within 0.02 eV of that edge at Γ, where the gap counts as direct. Their density-of-states mass, that of one band with both spins which would hold as many carriers as all their valleys do, is 31.3 mₑ. At the edge's own wavevector, the next band of its spin lies 2.13 eV lower. Among the states within 0.1 eV of the edge, that vertical distance falls to about 1.89 eV. The other spin's edge lies about 1.86 eV lower.", "The gap of these bands, 1.66 eV, is well under HSE06's, 3.83, so their edges may be other states than the real ones, or have other shapes.", "The remaining notes are on the crystal's structure and ground state.", "The magnetic order is undecided, since the lowest states are too close to rank with confidence.", "The gap depends on the order: in r²SCAN and on the same k-points, another state, with opposed spins and no net moment, has a gap that is 0.09 eV wider."], "on_the_method": {"known_error": "We have no test on magnets or on bands as narrow as its electrons' and holes', whose masses depend strongly on the functional, and whose real carriers often hop as small polarons."}}, "run_times": {"this_property": ["r²SCAN single point with band energies, 5 runs (10 atoms, 392 k-points, spin-polarised): from 9 s (bands at 74 k-points) to 29 s (bands at 320 k-points) on 16 vCPUs, summing to 91 s.", "BoltzTraP2, band interpolation and Boltzmann transport (10 atoms, 13 bands, 352 irreducible k-points): 11 s on 4 vCPUs (Intel Xeon).", "Together these used 25 vCPU-minutes."]}}